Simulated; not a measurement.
{"formula": "KHSeO3", "space_group": "P-1", "property": "Bader charges", "method": {"name": "r²SCAN, with Bader's analysis of the density", "program": "our DFT code", "known_error": "In our tests on over 100 crystals, our DFT code's and VASP's mean charges of an element differed by 0.01 e in the median, and by about 0.3 e at most, in perchlorates, where our DFT code's match a calculation with all the electrons."}, "notes": ["A Bader charge is not an oxidation state: in a salt it's usually smaller, and in an alloy it also counts how the atoms share the space.", "Our own script averages the atoms' charges, and gives any maximum of the density on a bond between two like atoms of a non-metal or metalloid to those atoms.", "The remaining notes are on the crystal's structure and ground state.", "The gap in r²SCAN is typically 20 to 30% too narrow, by our tests."], "structure": {"cell": {"a": 5.001, "b": 5.723, "c": 6.697, "alpha": 109.57, "beta": 107.19, "gamma": 91.27}, "sites": [["K", "2i", 0.1401, 0.3606, 0.2755], ["H", "2i", 0.2391, 0.8992, 0.4524], ["Se", "2i", 0.4439, 0.1764, 0.8251], ["O", "2i", 0.2226, 0.8471, 0.1795], ["O", "2i", 0.2625, 0.8876, 0.602], ["O", "2i", 0.3449, 0.3955, 0.7177]], "relaxed_in": "r²SCAN", "starting_structure": "a calculated one from the Materials Project"}, "values": {"mean_charges_e": {"K": 0.88, "H": 0.63, "Se": 2.0, "O": -1.17}, "mean_basin_volumes_Å3": {"K": 19.3, "H": 1.6, "Se": 15.6, "O": 16.3}}, "ground_state": {"method": "r²SCAN", "program": "our DFT code", "energy_above_hull_meV_per_atom": 0, "magnetic_order": "none"}, "run_times": {"this_property": ["Our DFT code, r²SCAN single point with Bader charges (12 atoms, 240 k-points): 9 s on 16 vCPUs (AMD EPYC)."]}}